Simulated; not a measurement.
{"formula": "(NH4)2NaGaF6", "space_group": "Fm-3m", "property": "elastic stiffness", "method": {"name": "r²SCAN, from the stresses under strains of about 1% with the atoms relaxed, at 0 K", "program": "dft", "known_error": "In our tests of r²SCAN on semiconductors and insulators without moments, the bulk modulus was typically 6% from the measured one (167 crystals), and the shear modulus 4%, mostly too high (57)."}, "notes": ["The constants are the independent ones, in Voigt's notation.", "The first three moduli are a polycrystal's, as Hill's means of Reuss's and Voigt's bounds, and they give the sound speeds and the Debye temperature. The hydrostatic bulk modulus is a single crystal's, in the limit of zero pressure. The minimum conductivity is Cahill's estimate of what vibrations alone would carry in the same solid fully disordered, at high temperature, and isn't the crystal's.", "An elastically stable crystal can still have unstable vibrations.", "The remaining notes are on the crystal's structure and ground state.", "The gap in r²SCAN is typically 20 to 30% too narrow, by our tests."], "values": {"bulk_modulus_GPa": 44.7, "shear_modulus_GPa": 18.1, "young_modulus_GPa": 47.9, "poisson_ratio": 0.32, "elastically_stable": true, "elastic_constants_GPa": {"C11": 67.9, "C12": 33.1, "C44": 18.7}, "density_g_per_cm3": 2.66, "hydrostatic_bulk_modulus_GPa": 44.7, "bulk_modulus_bounds_GPa": [44.7, 44.7], "shear_modulus_bounds_GPa": [18.1, 18.2], "universal_anisotropy_index": 0.03, "bulk_over_shear_modulus": 2.47, "young_moduli_along_x_y_z_GPa": [46.2, 46.2, 46.2], "linear_compressibilities_along_x_y_z_per_TPa": [7.46, 7.46, 7.46], "longitudinal_sound_speed_km_per_s": 5.09, "transverse_sound_speed_km_per_s": 2.61, "mean_sound_speed_km_per_s": 2.93, "debye_temperature_K": 428, "minimum_lattice_thermal_conductivity_W_per_m_K": 1.4}, "structure": {"cell": {"a": 8.467}, "sites": [["Na", "4a", 0, 0, 0], ["Ga", "4b", 0.5, 0.5, 0.5], ["N", "8c", 0.25, 0.25, 0.25], ["H", "32f", 0.3195, 0.3195, 0.3195], ["F", "24e", 0.2762, 0, 0]], "relaxed_in": "r²SCAN", "starting_structure": "a calculated one from the Materials Project"}, "ground_state": {"method": "r²SCAN", "program": "dft", "energy_above_hull_meV_per_atom": 0, "magnetic_order": "none"}, "run_times": {"this_property": ["r²SCAN relaxation in a fixed cell for the elastic constants, 2 runs (18 atoms, 5×5×5 k-mesh): 10 s (5 steps) and 14 s (6 steps) on 16 vCPUs (AMD EPYC).", "r²SCAN relaxation in a fixed cell for the elastic constants (18 atoms, 5×5×5 k-mesh, 1 step): 8 s on 4 vCPUs (AMD EPYC).", "Together these used 6.9 vCPU-minutes."]}}